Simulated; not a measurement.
{"formula": "CsCl", "space_group": "Pm-3m", "property": "the elastic constants, and the bulk, shear and Young's moduli, in a hybrid", "method": {"name": "small strains in a hybrid, starting from the crystal as relaxed in r²SCANh", "program": "dft", "run_in": "r²SCANh", "as_run": ["The DFT code strained the relaxed crystal in r²SCANh. Its stresses are corrected for a coarse k-mesh by runs of r²SCAN."], "in_general": "The crystal is strained slightly along each independent direction, in the hybrid that relaxed it and its own magnetic order. Each cell's atoms are relaxed on a coarse k-mesh, and r²SCAN's change of stress on a fine one corrects for that, except in a magnetic or correlated insulator, or where a strain nearly closes r²SCAN's gap. The moduli are Hill's means at 0 K. The DFT code relaxes the crystal and each strained cell's atoms, and gives the stresses. Our own scripts combine them and fit the constants."}, "notes": ["The DFT code strained the relaxed crystal in r²SCANh. Its stresses are corrected for a coarse k-mesh by runs of r²SCAN."], "structure": {"cell": {"a": 4.136}, "sites": [["Cs", "1a", 0, 0, 0], ["Cl", "1b", 0.5, 0.5, 0.5]], "relaxed_in": "r²SCANh", "starting_structure": "a measured one from the Crystallography Open Database"}, "values": {"bulk_modulus_in_GPa": 18, "shear_modulus_in_GPa": 11, "Young's_modulus_in_GPa": 27}, "notes_on_the_results": {"notes": ["Elastic constants in GPa (atoms relaxed under strains of about 1%): C₁₁ = 37.4, C₁₂ = 9.0, C₄₄ = 9.1.", "A polycrystal, by Hill's mean: bulk modulus 18.5 GPa, shear modulus 10.9 GPa, Young's modulus 27.3 GPa, Poisson's ratio 0.25.", "Held at the hybrid's lattice and not its own, and with its atoms relaxed, r²SCAN gives a bulk modulus of 18.7 GPa and a shear modulus of 10.9 GPa."]}, "run_times": {"this_calculation": ["r²SCAN relaxation in a fixed cell for the elastic constants, 3 runs (2 atoms, 256 k-points, 1 step): 1 to 2 s each on 4 vCPUs (AMD EPYC), summing to 5 s.", "r²SCANh relaxation in a fixed cell for the elastic constants, 2 runs (2 atoms, 54 k-points, 1 step): 5 to 8 s each on 16 vCPUs (AMD EPYC).", "r²SCAN single point for the elastic constants, 4 runs (2 atoms): from 1 s (54 k-points) to 2 s (256 k-points) on 4 vCPUs (AMD EPYC), summing to 6 s.", "Together these used 4.2 vCPU-minutes."]}}